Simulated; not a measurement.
{"formula": "Zr3RhAl3Ge2", "space_group": "P-62m", "property": "relaxed structure and formation energy", "method": {"name": "r²SCAN", "program": "dft", "known_error": "On alloys and other crystals with few anions or none in our tests, it missed measured formation enthalpies by 0.05 eV per atom and volumes by 1.5% on average. Its competing phases and elements may have used any of our builds. Put on one zero, their energies agreed within 0.13 meV per atom in nine of ten, but about one magnetic run in fifty ended in another state."}, "notes": ["A learned potential took the relaxation's first steps, and DFT finished it. No distortion of lower symmetry was looked for, except any that an order of spins or orbitals brings, so the crystal may be unstable against one.", "The hull is built from a list of measured and predicted phases of these elements, in the same method. Most of those were relaxed by a learned potential and then loosely by DFT, which in a few left the potential's cell as it was.", "In our tests the cohesive energies of 22 transition metals missed by 0.4 eV per atom on average, and a compound carries its elements' errors in proportion.", "The states at the Fermi level are averaged over about 0.1 eV.", "The formation energy is relative to ω-Zr (lower in r²SCAN than its usual form), fcc Rh, fcc Al and diamond Ge.", "Our list of phases has no other structure of this formula, so none was compared."], "structure": {"cell": {"a": 6.685, "c": 4.014}, "sites": [["Zr", "3f", 0.4217, 0, 0], ["Rh", "1a", 0, 0, 0], ["Al", "3g", 0.7638, 0, 0.5], ["Ge", "2d", "1/3", "2/3", 0.5]], "relaxed_in": "r²SCAN", "before_relaxation": {"source": "a calculated one from the Alexandria database", "space_group": "P-62m", "cell": {"a": 6.746, "c": 4.005}, "sites": [["Zr", "3f", 0.4203, 0, 0], ["Rh", "1a", 0, 0, 0], ["Al", "3g", 0.763, 0, 0.5], ["Ge", "2d", "1/3", "2/3", 0.5]]}}, "values": {"formation_energy_eV_per_atom": -0.804, "energy_above_hull_meV_per_atom": 82, "cohesive_energy_eV_per_atom": 5.36, "band_gap_eV": 0.0, "states_at_fermi_level_per_eV_per_atom": 0.58, "unenhanced_sommerfeld_coefficient_mJ_per_K2_per_mol_of_atoms": 1.37, "density_g_per_cm3": 6.44, "volume_Å3_per_atom": 17.26, "magnetic_order": "none", "dimensions_of_bonding": 3, "is_polar": false, "nearest_neighbours_Å": {"Rh–Al": 2.55, "Al–Ge": 2.61, "Zr–Rh": 2.82}, "neighbours": {"Zr": "1 Rh at 2.82 Å, 4 Ge at 2.83 Å, 6 Al (2 at 3.04 and 4 at 3.17 Å) and 4 Zr at 3.46 Å", "Rh": "6 Al at 2.55 Å and 3 Zr at 2.82 Å", "Al": "2 Rh at 2.55 Å, 2 Ge at 2.61 Å, 2 Al at 2.73 Å and 6 Zr (2 at 3.04 and 4 at 3.17 Å)", "Ge": "3 Al at 2.61 Å and 6 Zr at 2.83 Å"}, "shortest_distances_of_other_pairs_Å": {"Ge–Ge": 3.86}, "lowest_mixture_of_other_formulas": [{"formula": "Zr2Rh3Al9", "space_group": "C2/c", "share_of_atoms": 0.518, "formation_energy_eV_per_atom": -0.866, "structure_is_from": "Alexandria"}, {"formula": "Zr5Ge4", "space_group": "P4_12_12", "share_of_atoms": 0.333, "formation_energy_eV_per_atom": -0.921, "structure_is_from": "the Materials Project"}, {"formula": "ZrGe", "space_group": "Pnma", "share_of_atoms": 0.148, "formation_energy_eV_per_atom": -0.875, "structure_is_from": "the Materials Project"}], "energy_above_that_mixture_meV_per_atom": 82}, "notes_on_the_results": {"notes": ["No lower state came from starting with parallel or opposed spins. The first, coarse run had moments, which died in the relaxation."]}, "run_times": {"relaxation_and_ground_state": ["The learned potential PET-MAD, first guess at the structure, which DFT may not use (9 atoms): 12 s on 4 vCPUs (AMD EPYC).", "r²SCAN single point, 11 runs: from 9 s (9 atoms, 270 k-points, light settings) to 28 s (9 atoms, 243 k-points, spin-polarised, light settings) on 4 vCPUs (AMD EPYC), summing to 2.9 min.", "r²SCAN single point, 3 runs (18 atoms, spin-polarised, light settings): from 19 s to 22 s (both of those: 180 k-points) on 16 vCPUs (AMD EPYC), summing to 62 s.", "r²SCAN relaxation, 2 runs (9 atoms, 360 k-points, spin-polarised, 6 steps): 22 to 24 s each on 16 vCPUs (AMD EPYC).", "r²SCAN single point with band energies (9 atoms, 360 k-points, bands at 134 k-points): 18 s on 4 vCPUs (AMD EPYC).", "Together these used 42 vCPU-minutes."]}}